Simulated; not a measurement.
{"formula": "Mg(H2SO4)2(HSO4)2", "space_group": "P2_1/c", "property": "surface energy and band edges", "of": {"face": "(0 1 1)", "termination": "O, with O at 0.24 Å, H (out of HO) at 0.83 Å, S at 0.94 Å, half a plane of O at 1.46 Å, 2 O at 1.75 Å, 2 H at 1.93 Å, O (out of HO) at 2.16 Å, HO at 2.27 Å, S at 2.66 Å and O at 3.09 Å beneath it as cut"}, "method": {"name": "r²SCAN+rVV10 on a slab", "program": "dft"}, "notes": ["The cut isn't flat, but goes round some atoms.", "The slab is bare and stoichiometric. A learned potential (PET-OMat) chose its cut and starting positions, from which r²SCAN+rVV10 relaxed it, with its middle held.", "The remaining notes are on the crystal's structure and ground state.", "The gap in r²SCAN+rVV10 is typically 20 to 30% too narrow, by our tests."], "caution": "Some of these results are doubtful; see the notes after them.", "structure": {"cell": {"a": 5.053, "b": 15.201, "c": 7.694, "beta": 104.6}, "sites": [["Mg", "2a", 0, 0, 0], ["H", "4e", 0.1728, 0.2316, 0.7984], ["H", "4e", 0.2797, 0.5246, 0.0901], ["H", "4e", 0.4403, 0.7384, 0.8597], ["S", "4e", 0.1345, 0.6664, 0.2486], ["S", "4e", 0.4195, 0.085, 0.7594], ["O", "4e", 0.0218, 0.1075, 0.1696], ["O", "4e", 0.0531, 0.2354, 0.3649], ["O", "4e", 0.2893, 0.6286, 0.1339], ["O", "4e", 0.2881, 0.0578, 0.8976], ["O", "4e", 0.2741, 0.0411, 0.5787], ["O", "4e", 0.2922, 0.5623, 0.6989], ["O", "4e", 0.3228, 0.7168, 0.4044], ["O", "4e", 0.3744, 0.1794, 0.7185]], "relaxed_in": "r²SCAN+rVV10", "starting_structure": "a calculated one from the Materials Project", "slab": {"atoms": 162, "thickness_A": 20.1, "surface_cell": {"a": 5.05, "b": 17.04, "gamma": 96.5}}}, "values": {"surface_energy_J_per_m2": null, "ionisation_energy_eV": null, "electron_affinity_eV": null}, "ground_state": {"method": "r²SCAN+rVV10", "program": "dft", "energy_above_hull_meV_per_atom": 0, "magnetic_order": "none"}, "notes_on_the_results": {"notes": ["More than 3.5 Å below the face, neighbouring atoms move 0.5 Å against each other as the slab relaxes, so it may no longer be a piece of this crystal. So its figures are unreliable, and none is given as a value.", "The cut breaks 2.3 Mg–O (2.08 Å) bonds per nm², besides 2.3 H···O (1.62 Å) hydrogen bonds, for the two new faces together."], "on_the_method": {"known_error": "None applies, since it gives no value."}}, "run_times": {"this_property": ["The learned potential PET-OMat, first guess at the structure, which DFT may not use (54 atoms): 24 s on 4 vCPUs (AMD EPYC).", "The learned potential PET-OMat, screening and relaxations of candidate slabs, 5 runs: from 4.5 min (at most 128 atoms, 1 face) to 27 min (at most 200 atoms, 9 faces) on 16 vCPUs, summing to 53 min.", "r²SCAN+rVV10 relaxation in a fixed cell, 8 runs (cell with vacuum): from 48 s (108 atoms, 12 k-points, 6 steps) to 3.3 min (162 atoms, 8 k-points, 11 steps) on 16 vCPUs (AMD EPYC), summing to 16 min.", "r²SCAN+rVV10 single point, 14 runs: from 9 s (54 atoms, 24 k-points) to 75 s (162 atoms, 8 k-points, cell with vacuum) on 16 vCPUs, summing to 7.9 min.", "r²SCAN+rVV10 single point with band energies, 6 runs: from 7 s (54 atoms, 10 k-points, bands at 1 k-point) to 4.0 min (162 atoms, 8 k-points, bands at 18 k-points, cell with vacuum) on 16 vCPUs (AMD EPYC), summing to 12 min.", "HSE06 single point with band energies (54 atoms, 10 k-points, bands at 1 k-point): 26 s on 16 vCPUs (AMD EPYC).", "HSE06 single point, 3 runs (cell with vacuum): from 54 s (54 atoms, 6 k-points) to 1.9 min (108 atoms, 3 k-points) on 16 vCPUs (AMD EPYC), summing to 4.4 min.", "Together these used 25 vCPU-hours.", "These runs were for 4 cuts of its faces together."]}}